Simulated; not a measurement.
{"material": "amorphous Al₇₅B₂₅ oxide", "family": "silicate glasses and oxynitrides", "design": {"base": "Al", "second": "B", "second_percent": 25, "third": null, "third_percent": 0, "fourth": null, "fourth_percent": 0, "nitrogen": 0}, "nominal_atomic_percent": {"Al": 30.0, "B": 10.0, "O": 60.0}, "method": "One cell of this glass, which learned potentials quenched from the melt and DFT then relaxed. One cell's values scatter about the glass's. Springs kept the hot anions from pairing. So fast a quench leaves more disorder than a real glass has, and the composition may really crystallise or unmix. VASP then calculated the cells in r²SCAN+rVV10 at one k-point, without spin. A cell counts as relaxed if no force is over 0.15 eV/Å. A learned potential proposes how the ions follow a strain or a field, and directions in which it slides are pinned. That can leave one cell's modulus a fifth too high. The moduli are Voigt's averages, an upper bound. Neighbours are counted within 1.32 times the cation's usual distance to its three nearest anions, and their means are over the cations. The mean bond length averages each kind of bond's median. The formation energy is from the elements' crystals and molecules, whose runs had their own cutoff and k-meshes, with no correction. The electrons' responses are plain r²SCAN's. The spectrum is of independent electrons on a finer mesh, with the empty bands raised by HSE06's shift. Tauc's line is fitted where α is 30,000 to 200,000 per cm, and no gap is given where it ends well below the cells' lowest transitions. The index is at 633 nm, from ε∞ in a finite field, with that spectrum's dispersion.", "check_against_measurements": {"summary": "Against measurements on dense films and bulk glasses of oxides and oxynitrides, this method's mean error, and its root-mean-square error in a change, were: density 1% low and 5% (45 cases); Young's modulus 18% low and 21% (29 cases); index 1% high and 3% (34 cases); dielectric constant κ 3% low and 37% (76 cases); Tauc gap 13% low and 23% (31 cases, and 1 with no value). Over amorphous materials of all sorts, they were 1% high and 2% for 50 bond lengths, and 1% high and 13% for 53 coordination numbers. No formation energy or thermal conductivity was compared.", "properties": {"density": {"bar": "met", "least_change_taken_as_resolved": "12%"}, "Young's modulus": {"bar": "missed, with an error in a change of 21% (23% among films), against a bar of 11% and 64% for predicting no change", "least_change_taken_as_resolved": "26%"}, "refractive index": {"bar": "missed, with an error in a change of 4.1% among films, against a bar of 3.5% and 19% for predicting no change", "least_change_taken_as_resolved": "7%"}, "dielectric constant κ": {"bar": "missed, with an error in a change of 37% (45% among films), against a bar of 15% and 90% for predicting no change", "least_change_taken_as_resolved": "57%"}, "Tauc gap": {"bar": "missed, with an error in a change of 23%, against a bar of 9% and 39% for predicting no change", "least_change_taken_as_resolved": "26%"}, "mean bond length": {"bar": "missed, with an error in a change of 2.7% among films, against a bar of 2% and 22% for predicting no change", "least_change_taken_as_resolved": "4%"}, "mean coordination number": {"bar": "missed, with an error in a change of 13% (15% among films), against a bar of 10% and 69% for predicting no change", "least_change_taken_as_resolved": "17%"}}}, "atoms_in_the_cell": {"Al": 30, "B": 10, "O": 60}, "density_g_per_cm3": 2.721, "youngs_modulus_gpa": 109.222, "mean_coordination": 4.075, "mean_bond_length_angstrom": 1.724, "formation_energy_ev_per_atom": -3.011, "static_dielectric_constant": 6.033, "refractive_index": 1.604, "tauc_gap_ev": 5.873, "bulk_modulus_gpa": 74.115, "shear_modulus_gpa": 43.536, "electronic_dielectric_constant": 2.539, "hse06_gap_between_levels_at_gamma_ev": 5.677, "failures": [], "structure_from_the_learned_potential": {"cubic_cell_side_angstrom": 10.465, "positions_angstrom": {"Al": [[9.12, 9.619, 4.585], [6.219, 2.127, 0.25], [3.787, 0.245, 9.884], [4.126, 2.406, 5.644], [9.607, 6.883, 6.002], [8.875, 6.799, 2.823], [5.507, 1.238, 7.637], [3.515, 4.762, 4.02], [10.349, 9.368, 7.668], [4.019, 3.045, 8.877], [6.16, 9.614, 0.809], [3.558, 1.402, 3.192], [1.69, 8.333, 10.367], [10.338, 1.827, 7.235], [1.293, 3.233, 2.336], [1.599, 9.264, 2.953], [3.891, 5.503, 6.674], [1.563, 6.277, 2.156], [1.667, 7.304, 7.303], [5.695, 3.805, 2.842], [1.527, 2.932, 9.796], [7.149, 5.945, 5.334], [6.809, 0.878, 4.469], [9.551, 2.384, 4.334], [9.468, 9.144, 1.438], [9.722, 4.398, 1.416], [5.959, 8.597, 5.525], [1.402, 0.645, 5.402], [3.235, 5.841, 9.664], [5.917, 6.714, 2.775]], "B": [[8.217, 0.239, 8.07], [8.832, 6.518, 10.369], [7.935, 6.182, 8.186], [5.327, 7.633, 0.063], [5.871, 5.201, 7.83], [4.359, 9.826, 3.706], [7.349, 3.448, 4.518], [5.756, 9.325, 8.291], [8.538, 0.725, 0.888], [2.523, 7.424, 4.829]], "O": [[0.508, 6.209, 6.715], [2.178, 1.821, 2.3], [2.807, 4.17, 9.615], [3.925, 2.144, 7.361], [6.503, 4.508, 4.507], [3.002, 1.193, 4.939], [0.644, 10.079, 4.176], [7.762, 10.007, 1.235], [10.029, 3.26, 2.869], [9.828, 0.405, 1.06], [6.835, 0.034, 8.164], [2.022, 7.543, 3.474], [2.931, 1.765, 9.784], [9.657, 8.68, 6.118], [8.117, 6.357, 6.843], [5.577, 8.016, 1.453], [5.679, 2.341, 9.068], [9.051, 9.838, 8.7], [5.244, 0.415, 3.428], [6.961, 5.31, 8.6], [8.875, 5.199, 0.165], [5.23, 0.573, 0.529], [0.467, 2.747, 8.5], [3.02, 6.442, 7.963], [5.925, 8.653, 9.736], [10.33, 5.886, 2.285], [3.308, 6.331, 5.074], [8.98, 7.537, 0.812], [3.527, 4.087, 5.699], [0.83, 0.249, 7.048], [3.107, 9.245, 10.408], [5.709, 5.766, 6.578], [8.662, 1.277, 7.323], [4.614, 10.23, 8.346], [8.674, 6.902, 9.041], [7.241, 9.671, 5.024], [2.103, 8.215, 5.833], [2.081, 6.623, 0.418], [0.83, 8.753, 1.424], [5.836, 8.445, 7.249], [7.932, 1.834, 0.473], [4.466, 8.951, 4.674], [0.71, 3.645, 0.722], [5.799, 1.556, 5.854], [5.613, 3.373, 1.208], [4.702, 4.613, 8.186], [0.377, 2.132, 5.496], [4.293, 2.992, 3.699], [4.741, 5.419, 2.89], [9.173, 8.563, 3.13], [7.403, 5.992, 2.341], [6.26, 7.208, 4.471], [6.934, 2.523, 3.562], [8.802, 6.329, 4.561], [3.232, 9.974, 2.905], [8.452, 3.404, 5.246], [2.128, 4.731, 2.905], [8.698, 0.854, 4.182], [1.011, 8.332, 8.641], [4.744, 6.527, 10.19]]}}, "structure_relaxed_by_dft": {"cubic_cell_side_angstrom": 10.463, "positions_angstrom": {"Al": [[9.115, 9.618, 4.588], [6.207, 2.134, 0.249], [3.78, 0.247, 9.886], [4.121, 2.402, 5.639], [9.61, 6.879, 5.994], [8.873, 6.805, 2.81], [5.502, 1.238, 7.63], [3.51, 4.76, 4.022], [10.344, 9.365, 7.672], [4.017, 3.044, 8.872], [6.147, 9.617, 0.84], [3.564, 1.393, 3.184], [1.68, 8.336, 10.362], [10.341, 1.838, 7.235], [1.296, 3.228, 2.341], [1.594, 9.27, 2.944], [3.893, 5.5, 6.669], [1.564, 6.276, 2.161], [1.677, 7.303, 7.3], [5.686, 3.804, 2.838], [1.532, 2.941, 9.797], [7.154, 5.944, 5.325], [6.812, 0.873, 4.463], [9.559, 2.387, 4.336], [9.457, 9.153, 1.437], [9.723, 4.398, 1.418], [5.959, 8.587, 5.532], [1.407, 0.635, 5.406], [3.229, 5.85, 9.668], [5.917, 6.708, 2.773]], "B": [[8.217, 0.241, 8.078], [8.831, 6.522, 10.369], [7.945, 6.167, 8.181], [5.329, 7.629, 0.065], [5.877, 5.185, 7.821], [4.363, 9.812, 3.709], [7.347, 3.441, 4.513], [5.766, 9.329, 8.298], [8.534, 0.744, 0.898], [2.523, 7.429, 4.827]], "O": [[0.517, 6.211, 6.705], [2.181, 1.814, 2.297], [2.81, 4.176, 9.613], [3.919, 2.138, 7.356], [6.506, 4.509, 4.492], [3.004, 1.183, 4.934], [0.642, 10.075, 4.179], [7.754, 10.016, 1.259], [10.025, 3.258, 2.869], [9.827, 0.417, 1.056], [6.833, 0.035, 8.161], [2.021, 7.548, 3.467], [2.928, 1.767, 9.78], [9.647, 8.679, 6.121], [8.13, 6.332, 6.834], [5.573, 8.008, 1.467], [5.677, 2.336, 9.063], [9.051, 9.835, 8.712], [5.253, 0.404, 3.422], [6.967, 5.297, 8.598], [8.879, 5.2, 0.165], [5.222, 0.579, 0.53], [0.482, 2.762, 8.493], [3.025, 6.435, 7.96], [5.929, 8.663, 9.752], [10.329, 5.888, 2.281], [3.305, 6.329, 5.073], [8.966, 7.545, 0.815], [3.528, 4.084, 5.694], [0.822, 0.253, 7.05], [3.1, 9.246, 10.409], [5.714, 5.765, 6.568], [8.668, 1.282, 7.332], [4.613, 10.234, 8.351], [8.679, 6.9, 9.033], [7.237, 9.663, 5.019], [2.108, 8.223, 5.834], [2.077, 6.627, 0.426], [0.82, 8.763, 1.418], [5.84, 8.438, 7.257], [7.916, 1.848, 0.478], [4.461, 8.951, 4.693], [0.717, 3.648, 0.728], [5.801, 1.559, 5.849], [5.593, 3.38, 1.201], [4.705, 4.596, 8.169], [0.388, 2.132, 5.496], [4.291, 2.985, 3.699], [4.738, 5.418, 2.895], [9.169, 8.569, 3.13], [7.404, 5.988, 2.334], [6.265, 7.21, 4.462], [6.928, 2.515, 3.552], [8.803, 6.339, 4.55], [3.233, 9.965, 2.902], [8.452, 3.401, 5.245], [2.124, 4.728, 2.91], [8.699, 0.86, 4.201], [1.01, 8.326, 8.638], [4.742, 6.527, 10.178]]}}, "run_times": ["melt and quench on the learned potential PET-MAD-S 1.6 (with VASP's single points, to correct its pressure), 6 runs (100 atoms): 2,738 to 7,891 s each on 4 vCPUs (AMD EPYC, Intel Xeon).", "r²SCAN+rVV10 relaxation in VASP, 6 runs (100 atoms): 159 to 470 s each on 16 vCPUs (AMD EPYC, Intel Xeon).", "r²SCAN response to a field in VASP, 4 runs (100 atoms): 443 to 861 s each on 16 vCPUs (AMD EPYC, Intel Xeon).", "r²SCAN+rVV10 force constants in VASP, 4 runs (100 atoms): 328 to 614 s each on 16 vCPUs (AMD EPYC, Intel Xeon).", "r²SCAN+rVV10 elastic constants in VASP, 6 runs (100 atoms): 475 to 1,062 s each on 16 vCPUs (AMD EPYC, Intel Xeon).", "HSE06 levels in VASP, 4 runs (100 atoms): 133 to 149 s each on 16 vCPUs (AMD EPYC, Intel Xeon).", "r²SCAN optical spectrum in VASP, 4 runs (100 atoms): 400 to 545 s each on 16 vCPUs (AMD EPYC, Intel Xeon)."]}